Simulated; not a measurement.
{"formula": "Rb3Ba2NpSe6", "space_group": "C2/m", "property": "magnetic ground state among collinear orders", "method": {"name": "r²SCAN+rVV10", "program": "dft", "known_error": "On compounds of Ce, Yb and the actinides in our tests, it told rightly whether a magnet has a net moment or is an antiferromagnet in 29 of 41, and gave moments to 30 of 43 that have no magnetic order."}, "notes": ["The moments are spins alone, and a site's is that within a sphere whose radius is about 0.4 of its atom's shortest bond.", "A label such as Se1 counts that element's sites, in the structure's order.", "The values with spin–orbit coupling rest on a further run, with no atom moved and the spins started along c. All the others leave it out. A small change in an actinide's spin doesn't show that the coupling matters little.", "A partly filled 5f shell has several states in r²SCAN, and a calculation can end in one that is up to 0.1 eV per atom above the lowest, with another gap and another ranking of the magnetic orders.", "The moments on neptunium are the spins alone, without the orbital moment, which opposes the spin and is usually as large or larger. The real moments on neptunium, and their order, may be quite different, or they may vanish.", "r²SCAN puts the filled 5f levels of neptunium too high and the empty ones too low, so the real gap may be much wider than r²SCAN's."], "caution": "Some of these results are doubtful; see the notes after them.", "values": {"magnetic_order": "antiferromagnetic", "kind_of_order_is_decided_in_this_method": true, "net_moment_μB_per_formula_unit": 0.0, "site_moments_μB": {"Np": [2.66, -2.66], "Se1": [0.11, -0.11], "Se2": [0.09, -0.09]}, "with_spin_orbit": {"sizes_of_spin_moments_μB": {"Np": 2.43}}, "without_it_on_the_same_k_points": {"sizes_of_spin_moments_μB": {"Np": 2.66}}}, "structure": {"cell": {"a": 7.907, "b": 13.716, "c": 8.228, "beta": 109.01}, "sites": [["Rb", "2a", 0, 0, 0], ["Rb", "4g", 0, 0.326, 0], ["Ba", "4h", 0, 0.1662, 0.5], ["Np", "2d", 0, 0.5, 0.5], ["Se", "4i", 0.2827, 0, 0.7065], ["Se", "8j", 0.214, 0.3541, 0.7059]], "relaxed_in": "r²SCAN+rVV10", "starting_structure": "a calculated one from the Alexandria database"}, "ground_state": {"method": "r²SCAN+rVV10", "program": "dft", "energy_above_hull_meV_per_atom": 31}, "notes_on_the_results": {"notes": ["By their coarse meshes of k-points, the list's energies can be several meV off.", "Spins are opposed in 2/3 of the Np–Np pairs at 7.91 Å and in none at 8.23 Å. The spins form alternating (110) layers, 6.6 Å apart. With its spins parallel, the net moment is 2.00 μB per formula unit, which counts the spin outside the spheres too.", "This is the lowest state found from seven collinear starts. The list's distances and energies, per Np, are from rougher runs with fewer k-points, on the structure relaxed from parallel spins. With the two compared states relaxed and with the full k-points, this state lies 18.7 meV per Np below parallel spins. The list leaves out further states, from −0.1 up.", "In its magnetic order, a distortion strains the crystal by up to 0.4% and shifts atoms by up to 0.01 Å, which is averaged out in the structure that is given."]}}